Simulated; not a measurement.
{"formula": "HfGeO4", "space_group": "I4_1/a", "property": "relaxed structure and ground state", "method": {"name": "PBE", "program": "dft", "in_general": "The crystal is relaxed with density functional theory in a plane-wave PAW code, using PBE, a GGA functional, with spin. DFT starts from a learned potential's guess (PET-MAD or PET-OMat) where that lies near the starting structure, and from the starting structure too where the guess goes far. A few collinear magnetic orders are tried wherever a moment survives, and the relaxation keeps the starting symmetry unless such an order lowers it. All this is at 0 K, for perfectly ordered crystals, without zero-point energy, spin–orbit coupling, a Hubbard U or long-range dispersion forces."}, "structure": {"origin_choice": 2, "cell": {"a": 4.9, "c": 10.639}, "sites": [["Hf", "4a", 0, 0.25, 0.125], ["Ge", "4b", 0, 0.25, 0.625], ["O", "16f", 0.1742, 0.0191, 0.2932]], "relaxed_in": "PBE", "starting_structure": "a measured one from the Crystallography Open Database", "before_relaxation": {"space_group": "I4_1/a", "origin_choice": 2, "cell": {"a": 4.862, "c": 10.497}, "sites": [["Hf", "4a", 0, 0.25, 0.125], ["Ge", "4b", 0, 0.25, 0.625], ["O", "16f", 0.1739, 0.0178, 0.2919]]}}, "values": {"volume_Å3_per_atom": 10.64, "density_g_per_cm3": 8.19, "formation_energy_eV_per_atom": -2.534, "band_gap_eV": 4.08, "least_direct_gap_eV": 4.08, "magnetic_order": "none"}, "measured": ["Measured at an unlisted temperature: a = 4.862 Å and c = 10.497 Å (Ennaciri et al., Journal of the Less Common Metals, 1986; COD 1001684). The relaxed volume is 2.9% larger. In the measured cell, the relaxed fractional coordinates put every atom within 0.02 Å of its measured place."], "notes_on_the_results": {"notes": ["Relaxed HfGeO₄: space group I4_1/a, 12 atoms in the primitive cell, 10.64 Å³ per atom, 8.19 g/cm³", "Neighbours: Hf has 8 O (4 at 2.14 and 4 at 2.28 Å) [HfO₈ triangular dodecahedron]. Ge has 4 O at 1.80 Å [GeO₄ tetrahedron, angles 104 to 122°]. O has 1 Ge at 1.80 Å and 2 Hf at 2.14 and 2.28 Å. The shortest Hf–Ge distance is 3.46 Å, Hf–Hf 3.62 Å and Ge–Ge 3.62 Å.", "Formation energy: −2.534 eV per atom, from hcp Hf (space group P6_3/mmc), Ge (space group Fd-3m) and O₂ molecules.", "Magnetism: no moments survive from a start with parallel spins.", "Band gap (PBE): 4.08 eV, direct, at Γ."]}, "run_times": {"this_calculation": ["PBE single point, 2 runs (12 atoms): 6 s (75 k-points, spin-polarised) and 8 s (288 k-points) on 4 vCPUs (AMD EPYC).", "PBE relaxation (12 atoms, 75 k-points, 6 steps): 8 s on 4 vCPUs (AMD EPYC).", "PBE single point with band energies, 3 runs (12 atoms, 75 k-points): from 4 s (bands at 18 k-points) to 9 s (bands at 80 k-points) on 4 vCPUs (AMD EPYC), summing to 19 s.", "Together these used 2.7 vCPU-minutes."]}}